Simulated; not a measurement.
{"formula": "YCuS2", "space_group": "P2_12_12_1", "property": "effective masses", "method": {"name": "r²SCAN without spin–orbit coupling or phonons, as the bare bands' conductivity masses, averaged over each edge's carriers at 300 K", "program": "The DFT code and BoltzTraP2 26.3.1", "known_error": "In our tests against HSE06 with spin–orbit coupling, r²SCAN's mean masses were 8% off for the electrons of 12 semiconductors and 13% off for the holes of nine, which were mostly too light."}, "notes": ["A carrier's mass is the harmonic mean over directions.", "The distance to the next band is the least at one k-point, among the states within 0.1 eV of the edge.", "The remaining notes are on the crystal's structure and ground state.", "r²SCAN puts Cu's and Ag's filled d levels too high, so such a compound's gap is typically 0.6 to 1.1 eV too narrow, and can close."], "caution": "The crystal's structure or ground state is in some doubt; see the notes after the results.", "structure": {"cell": {"a": 4.21, "b": 6.058, "c": 12.557}, "sites": [["Y", "4a", 0.2272, 0.1864, 0.1233], ["Cu", "4a", 0.0061, 0.311, 0.6286], ["S", "4a", 0.2266, 0.1126, 0.7766], ["S", "4a", 0.2331, 0.5242, 0.9803]], "relaxed_in": "r²SCAN", "starting_structure": "a calculated one from the Materials Cloud three-dimensional crystals database, as copied in the data set Massive Atomic Diversity"}, "values": {"electron_mass_mₑ": 0.63, "electron_masses_by_direction_mₑ": {"along a": 0.4, "along b": 0.86, "along c": 0.9}, "electron_density_of_states_mass_mₑ": 0.64, "effective_density_of_conduction_states_at_300_K_per_cm3": 1.3e+19, "conduction_bottom_at": "Γ", "distance_to_the_next_conduction_band_eV": 0.21, "hole_mass_mₑ": 1.4, "hole_masses_by_direction_mₑ": {"along b": 0.95, "along a": 1.3, "along c": 3.9}, "hole_density_of_states_mass_mₑ": 1.6, "effective_density_of_valence_states_at_300_K_per_cm3": 5.1e+19, "valence_top_at": "Γ", "distance_to_the_next_valence_band_eV": 0.0}, "ground_state": {"method": "r²SCAN", "program": "dft", "energy_above_hull_meV_per_atom": 52, "magnetic_order": "none"}, "notes_on_the_results": {"notes": ["The remaining notes are on the crystal's structure and ground state.", "The crystal lies 52 meV per atom above another structure of this formula, one from the Materials Project in space group Pnma."]}, "run_times": {"this_property": ["r²SCAN single point with band energies, 5 runs (16 atoms, 30 k-points): from 9 s (bands at 42 k-points) to 57 s (bands at 320 k-points) on 16 vCPUs (AMD EPYC), summing to 3.1 min.", "r²SCAN single point with band energies (16 atoms, 30 k-points, bands at 19 k-points): 27 s on 4 vCPUs (AMD EPYC).", "BoltzTraP2, band interpolation and Boltzmann transport (16 atoms, 6 bands, 432 irreducible k-points): 18 s on 4 vCPUs (AMD EPYC).", "Together these used 53 vCPU-minutes."]}}